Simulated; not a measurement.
{"formula": "C12H19Cl3O3Si2", "space_group": "P-1", "property": "spin–orbit splittings at the band edges", "method": {"name": "r²SCAN with spin–orbit coupling", "program": "dft", "known_error": "In our tests on 11 semiconductors with no atom heavier than tellurium, r²SCAN's split-off energies were typically 5% under the measured ones (in Carrier and Wei, arXiv:cond-mat/0403409), while its gaps are usually too narrow, and its spin splittings have had only one test against measurement (Sakano et al., arXiv:1205.3005)."}, "notes": ["The bands, and so the gap, were made self-consistent with spin–orbit coupling, with no atom moved.", "The crystal has an inversion, which with time reversal keeps every level twofold, so no band's spins are split.", "Coordinates of k are in the reciprocal axes of the conventional cell.", "The remaining notes are on the crystal's structure and ground state.", "In a crystal of molecules, the gap in r²SCAN+rVV10 was typically 35 to 45% narrower than by G₀W₀ in our tests."], "structure": {"cell": {"a": 7.905, "b": 8.637, "c": 12.721, "alpha": 104.66, "beta": 100.3, "gamma": 97.95}, "sites": [["H", "2i", -0.0118, 0.413, 0.077], ["H", "2i", 0.0367, 0.8834, 0.4224], ["H", "2i", 0.1014, 0.135, 0.7426], ["H", "2i", 0.1065, 0.2641, 0.0223], ["H", "2i", 0.1951, 0.3115, 0.7091], ["H", "2i", 0.2133, 0.3126, 0.8512], ["H", "2i", 0.1847, 0.429, 0.5371], ["H", "2i", 0.2228, 0.2268, 0.4901], ["H", "2i", 0.2553, 0.7118, 0.081], ["H", "2i", 0.3123, 0.5482, -0.0126], ["H", "2i", 0.3193, 0.3857, 0.4397], ["H", "2i", 0.3846, 0.1133, 0.756], ["H", "2i", 0.3929, 0.5612, 0.8095], ["H", "2i", 0.4256, 0.9115, 0.726], ["H", "2i", 0.4749, 0.686, 0.0957], ["H", "2i", 0.4549, 0.269, 0.0971], ["H", "2i", 0.4785, 0.3078, 0.243], ["H", "2i", 0.46, 0.1833, 0.4257], ["H", "2i", 0.4612, 0.9393, 0.326], ["Si", "2i", -0.0066, 0.2084, 0.1722], ["Si", "2i", 0.3039, 0.4912, 0.1698], ["C", "2i", 0.0876, 0.3438, 0.0999], ["C", "2i", 0.1292, 0.2681, 0.7678], ["C", "2i", 0.1461, 0.8217, 0.416], ["C", "2i", 0.1551, 0.7082, 0.3189], ["C", "2i", 0.2803, 0.3566, 0.5117], ["C", "2i", 0.2867, 0.8604, 0.5077], ["C", "2i", 0.2976, 0.6281, 0.3089], ["C", "2i", 0.3391, 0.6209, 0.0746], ["C", "2i", 0.4154, 0.0165, 0.6937], ["C", "2i", 0.4311, 0.7851, 0.5035], ["C", "2i", 0.4348, 0.6718, 0.4042], ["C", "2i", 0.477, 0.365, 0.1757], ["O", "2i", 0.0259, 0.6685, 0.2245], ["O", "2i", 0.274, 0.9765, 0.5986], ["O", "2i", 0.4247, 0.4011, 0.6054], ["Cl", "2i", 0.0808, 0.6711, 0.6886], ["Cl", "2i", 0.1652, 0.0688, 0.2209], ["Cl", "2i", 0.2268, 0.953, 0.9286]], "relaxed_in": "r²SCAN+rVV10", "starting_structure": "a measured one from the Crystallography Open Database"}, "values": {"r²SCAN_gap_without_the_coupling_eV": 4.14, "r²SCAN_gap_with_the_coupling_eV": 4.14, "valence_top_at": "zone-boundary point k = (0.5, −0.5, 0.5)", "conduction_bottom_at": "near k = (0.08, 0.33, −0.17)", "valence_spin_splitting_meV": 0, "valence_spin_splitting_coefficient_α_eV_Å": 0, "conduction_spin_splitting_meV": 0, "conduction_spin_splitting_coefficient_α_eV_Å": 0}, "ground_state": {"method": "r²SCAN+rVV10", "program": "dft", "energy_above_hull_meV_per_atom": 258, "magnetic_order": "none"}, "notes_on_the_results": {"notes": ["Without the coupling, neither edge is a threefold level that lies clear of the other bands, so no split-off energy is given.", "The remaining notes are on the crystal's structure and ground state.", "Its volume ends 7% smaller than in the measured structure from which it began. The calculation leaves out thermal and zero-point expansion."]}, "run_times": {"this_property": ["r²SCAN single point, 2 runs (78 atoms): 22 s (18 k-points) and 54 s (60 k-points) on 16 vCPUs (Intel Xeon).", "r²SCAN single point with band energies, 2 runs (78 atoms, 18 k-points): 28 s (bands at 65 k-points) and 68 s (bands at 47 k-points) on 16 vCPUs.", "r²SCAN+SOC single point with band energies (78 atoms, 18 k-points, with a search for the band edges over many further k-points): 70 s on 16 vCPUs (Intel Xeon).", "Together these used 65 vCPU-minutes."]}}